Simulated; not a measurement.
{"formula": "Ti2InC", "space_group": "R3m", "property": "plasma frequency and Fermi velocity", "method": {"name": "r²SCAN", "program": "The DFT code and BoltzTraP2 26.3.1", "known_error": "In our tests on 28 metals, its plasma frequencies missed the measured ones by 13% in the median and were mostly too high, most of all in the magnets Fe and FeSn, at 1.7 and 2.6 times the measured."}, "notes": ["BoltzTraP2 interpolated the bands from 1008 irreducible k-points. The sums over the Fermi surface are at 300 K, without spin–orbit coupling. The plasma frequency is Drude's, unscreened. All electrons are taken to have one mean free path λ, which isn't calculated. Correlations that make electrons heavier are left out."], "caution": "The crystal's structure or ground state is in some doubt; see the notes after the results.", "values": {"plasma_frequency_eV": 3.49, "rms_fermi_velocity_1e5_m_per_s": 4.96, "resistivity_times_mean_free_path_1e-16_ohm_m2": 20.7, "lowest_plasma_frequency_eV": 1.45, "highest_plasma_frequency_eV": 4.15, "resistivity_times_mean_free_path_along_best_axis_1e-16_ohm_m2": 14.7, "resistivity_times_mean_free_path_along_worst_axis_1e-16_ohm_m2": 113}, "structure": {"cell": {"a": 3.126, "c": 21.318}, "sites": [["Ti", "3a", 0, 0, 0], ["Ti", "3a", 0, 0, 0.2289], ["In", "3a", 0, 0, 0.4479], ["C", "3a", 0, 0, 0.6155]], "relaxed_in": "r²SCAN", "starting_structure": "a calculated one from the Alexandria database"}, "ground_state": {"method": "r²SCAN", "program": "dft", "energy_above_hull_meV_per_atom": 28, "magnetic_order": "none"}, "notes_on_the_results": {"notes": ["The plasma frequency is 4.15 eV in the ab plane and 1.45 along c, with a root mean square of 3.49. On their own k-mesh, these sums have 0.28 states per eV and atom at the Fermi level.", "The resistivity times λ is 14.7 × 10⁻¹⁶ Ω m² in the ab plane and 113 along c, with a harmonic mean of 20.7.", "The remaining notes are on the crystal's structure and ground state.", "The crystal lies 28 meV per atom above another structure of this formula, one from the Materials Project in space group P6_3/mmc."]}, "run_times": {"this_property": ["r²SCAN single point with band energies, 4 runs (4 atoms, 784 k-points): from 9 s (bands at 144 k-points) to 40 s (bands at 320 k-points) on 4 vCPUs, summing to 1.7 min.", "r²SCAN single point with band energies (4 atoms, 784 k-points, bands at 1,008 k-points): 7 s on 16 vCPUs (AMD EPYC).", "BoltzTraP2, band interpolation and Boltzmann transport, 3 runs (4 atoms, 3 bands): from 5 s (144 irreducible k-points) to 9 s (1,008 irreducible k-points) on 4 vCPUs (AMD EPYC), summing to 20 s.", "Together these used 10 vCPU-minutes."]}}